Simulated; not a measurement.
{"formula": "Mg2CoGa3", "space_group": "Cmcm", "property": "Bader charges", "method": {"name": "r²SCAN, with Bader's analysis of the density", "program": "our DFT code", "known_error": "In our tests on over 100 crystals, our DFT code's and VASP's mean charges of an element differed by 0.01 e in the median, and by about 0.3 e at most, in perchlorates, where our DFT code's match a calculation with all the electrons."}, "notes": ["A Bader charge is not an oxidation state: in a salt it's usually smaller, and in an alloy it also counts how the atoms share the space.", "Our own script averages the atoms' charges, and gives any maximum of the density on a bond between two like atoms of a non-metal or metalloid to those atoms.", "Electrons between the atoms, as in an electride, count as an atom's unless the density has a maximum there.", "The remaining notes are on the crystal's structure and ground state.", "r²SCAN puts the magnetic metals Cr, Fe and Co too low in energy beside many of their compounds, so one that has been made can seem unstable, most of all where that element is among its competing phases."], "caution": "The crystal's structure or ground state is in some doubt; see the notes after the results.", "structure": {"cell": {"a": 5.258, "b": 8.531, "c": 8.369}, "sites": [["Mg", "8f", 0, 0.3281, 0.0656], ["Co", "4c", 0, 0.839, 0.25], ["Ga", "4a", 0, 0, 0], ["Ga", "8g", 0.2393, 0.5916, 0.25]], "relaxed_in": "r²SCAN", "starting_structure": "a calculated one, made by putting other elements into a structure from the Materials Project or the Crystallography Open Database and relaxing it with the learned potential PET-OMat"}, "values": {"mean_charges_e": {"Mg": 1.58, "Co": -0.74, "Ga": -0.81}, "mean_basin_volumes_Å3": {"Mg": 6.2, "Co": 17.8, "Ga": 21.2}}, "ground_state": {"method": "r²SCAN", "program": "our DFT code", "energy_above_hull_meV_per_atom": 27, "magnetic_order": "antiferromagnetic", "kind_of_order_is_decided_in_this_method": false}, "notes_on_the_results": {"notes": ["The remaining notes are on the crystal's structure and ground state.", "The magnetic order is undecided, since the lowest states are too close to rank with confidence. DFT often gives a metal weak moments that the real one lacks, so this one's may not be real."]}, "run_times": {"this_property": ["Our DFT code, r²SCAN single point with Bader charges (24 atoms, 240 k-points, spin-polarised): 3.4 min on 16 vCPUs (AMD EPYC)."]}}